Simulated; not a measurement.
{"material": "Pnma PtGe(001) on Cmcm Hf₃AlN(001)", "family": "joints between two conductors", "design": {"substrate": "Hf3AlN", "film": "PtGe", "fit": 1}, "method": "One abrupt interface between two stoichiometric slabs in vacuum, at 0 K, with the film strained to the substrate. Indices are on the axes of each space group's standard setting. Each crystal was relaxed beforehand in r²SCAN+rVV10 in VASP. The learned potential PET-MAD ranked its faces and endings, and with D3 chose the arrangement, and but for magnetic metals and some other magnets set the film's thinning and inner displacements and each slab's far face, which DFT holds as they are. r²SCAN+rVV10 in our DFT code (PAW, 480 eV, dipole correction) relaxed up to 6 Å on each side of the interface, and the same atoms of each slab alone, for up to three pairs of endings. The values are those of the pair with the highest work of separation less the cost of its two cuts, which is the potential's less what the bare slabs gain in DFT.", "check_against_measurements": {"summary": "The works were compared with published values for 30 pairs. The 6 pairs of solid elements, whose values rest on estimated surface energies, were 0.27 J/m² off (root mean square), but the 24 of a metal on a carbide, nitride or boride, mostly measured as liquid drops and then raised by 28% (the median by which the solid metals' calculated surface energies exceed their liquids' measured surface tensions), were 1.3 J/m² too high on average, and their differences hardly beat predicting none (1.15 against 1.26 J/m²). The work functions of 41 faces, nearly all of elements, were 0.31 eV off, and 0.11 eV too low on average. Works between other compounds, and the distance, are unchecked. About a fifth of the library was added after this comparison: most of its magnets, ordered alloys and semimetals, every crystal of over 24 atoms, and those with Pr, Nd or a noble gas.", "properties": {"work of separation": {"bar": "missed, with an error in a change of 1.18 J/m², against a bar of 0.45 and 1.44 for predicting no change", "least_change_taken_as_resolved": "1.45 J/m²"}, "contact potential": {"bar": "missed, with an error in a change of 0.41 eV, against a bar of 0.30 and 0.82 for predicting no change", "least_change_taken_as_resolved": "0.45 eV"}}}, "warnings": ["Nothing tests how far the two crystals would react in time, or whether this interface could be grown. Other faces, endings or oxygen contents can give very different values."], "caution": "Some of these results are doubtful; see the notes after them.", "substrate": {"formula": "Hf3AlN", "space_group": "Cmcm", "lattice_lengths_A": [3.295, 11.325, 8.834], "face": "(001)", "cells_in_the_ending": 1, "outer_planes_before_relaxing": "HfAl, Hf at 1.8 Å, N at 2.2 Å, Hf at 2.6 Å", "on_the_relaxed_bare_face": "each element's outermost atom lies at a depth of 0.0 Å for Al, 0.3 Å for Hf and 2.4 Å for N", "bare_work_function_eV": 4.01}, "film": {"formula": "PtGe", "space_group": "Pnma", "lattice_lengths_A": [5.757, 3.713, 6.092], "face": "(001)", "cells_in_the_ending": 1, "outer_planes_before_relaxing": "Ge, Pt at 0.6 Å, Pt at 1.3 Å, Ge at 2.0 Å", "on_the_relaxed_bare_face": "each element's outermost atom lies at a depth of 0.0 Å for Ge and 1.0 Å for Pt", "note": "The lattice lengths are the unstrained crystal's, and the bare levels the strained film's.", "bare_work_function_eV": 4.74}, "fit": "6 cells of PtGe(001) on 7 of Hf₃AlN(001), with [010] along [310], in 130.6 Å² and 201 atoms; the film is strained by +1.4% and +0.4% in the plane and −1.0% along its normal", "values": {"work_of_separation_J_per_m2": 3.31, "shortest_distance_across_A": 2.43, "contact_potential_eV": 0.73}, "standard_errors": {}, "definitions": {"work_of_separation_J_per_m2": "The energy to part the interface into two relaxed slabs, with the film still strained.", "shortest_distance_across_A": "The shortest distance between an atom of the substrate and one of the film.", "contact_potential_eV": "The film's work function less the substrate's, on the bare faces that join."}, "search": ["the learned potential PET-MAD, with D3's dispersion, relaxed 32 placings of 2 pairs of endings, and has a work of separation of 3.29 J/m² for this one", "Hf₃AlN ends, before relaxing and in one cell of its face, in HfAl, Hf at 1.8 Å, N at 2.2 Å, Hf at 2.6 Å", "PtGe ends, before relaxing and in one cell of its face, in Ge, Pt at 0.6 Å, Pt at 1.3 Å, Ge at 2.0 Å"], "other_endings": ["in the same DFT with Hf₃AlN ending in Hf, N at 0.4 Å, Hf at 0.7 Å, HfAl at 2.6 Å, which ranks 0.39 J/m² behind: contact potential +1.05 eV and work of separation 2.90 J/m², with a bare work function of 3.69 eV for Hf₃AlN and Ge–N nearest across (its joined cell's furthest atom, of Pt, moved 1.38 Å; less sure, for a rearranged joined cell)"], "bonding": "shortest distance across 2.43 Å (Ge–Al, the film's atom first); contacts within 1.17 times their covalent radii and 0.7 Å of both atoms' shortest: Ge–Al 6.1 per nm² at 2.43–2.76 Å, Pt–Al 9.2 per nm² at 2.45–2.79 Å, Ge–Hf 13.0 per nm² at 2.66–3.19 Å, Pt–Hf 12.3 per nm² at 2.68–3.26 Å", "structure": {"cell_A": [[4.942, 5.663, 0.0], [-13.179, 11.325, 0.0], [0.0, 0.0, 38.4]], "symbols": "Hf N Hf Hf Al Hf N Hf Hf Al Hf N Hf Hf Al Hf N Hf Hf Al Hf N Hf Hf Al Hf N Hf Hf Al Hf N Hf Hf Al Hf N Hf Hf Al Hf N Hf Hf Al Hf N Hf Hf Al Hf N Hf Hf Al Hf N Hf Hf Al Hf N Hf Hf Al Hf N Hf Hf Al Hf N Hf Hf Al Hf N Hf Hf Al Hf N Hf Hf Al Hf N Hf Hf Al Hf N Hf Hf Al Hf N Hf Hf Al Hf N Hf Hf Al Ge Pt Pt Ge Ge Pt Pt Ge Ge Pt Pt Ge Ge Pt Pt Ge Ge Pt Pt Ge Ge Pt Pt Ge Ge Pt Pt Ge Ge Pt Pt Ge Ge Pt Pt Ge Ge Pt Pt Ge Ge Pt Pt Ge Ge Pt Pt Ge Ge Pt Pt Ge Ge Pt Pt Ge Ge Pt Pt Ge Ge Pt Pt Ge Ge Pt Pt Ge Ge Pt Pt Ge Ge Pt Pt Ge Ge Pt Pt Ge Ge Pt Pt Ge Ge Pt Pt Ge Ge Pt Pt Ge Ge Pt Pt Ge", "substrate_atoms": 105, "positions_from_the_learned_potential_A": [[-6.59, 15.51, 7.34], [-9.89, 11.26, 7.5], [-8.24, 12.76, 7.95], [-8.23, 16.52, 9.83], [-6.58, 14.17, 9.81], [-8.24, 12.79, 11.68], [-9.88, 11.33, 12.03], [-6.59, 15.53, 12.41], [-6.61, 11.74, 14.25], [-8.22, 14.1, 14.26], [-6.58, 15.5, 16.15], [-9.9, 11.31, 16.51], [-8.22, 12.74, 16.82], [-8.32, 16.46, 18.52], [-6.6, 14.24, 18.64], [-8.23, 9.85, 7.34], [-6.59, 11.26, 7.5], [-4.94, 12.76, 7.95], [-9.88, 10.86, 9.83], [-8.23, 8.51, 9.81], [-4.94, 12.79, 11.68], [-6.59, 11.33, 12.03], [-8.24, 9.87, 12.41], [-3.29, 11.8, 14.26], [-4.98, 14.09, 14.24], [-8.31, 9.81, 16.09], [-6.62, 11.23, 16.48], [-5.02, 12.67, 16.72], [-9.95, 10.97, 18.78], [-8.74, 8.47, 18.66], [-1.64, 9.85, 7.34], [-4.94, 5.6, 7.5], [-3.3, 7.09, 7.95], [-3.29, 10.86, 9.83], [-1.64, 8.51, 9.81], [-3.3, 7.13, 11.68], [-4.94, 5.66, 12.03], [-1.65, 9.87, 12.41], [-1.62, 6.13, 14.23], [-3.25, 8.48, 14.22], [-1.62, 9.93, 16.12], [-4.93, 5.72, 16.39], [-3.25, 7.15, 16.64], [-3.2, 10.98, 18.7], [-1.74, 8.6, 18.7], [-4.94, 9.85, 7.34], [-3.3, 11.26, 7.5], [-6.59, 7.09, 7.95], [-6.59, 10.86, 9.83], [-4.94, 8.51, 9.81], [-6.59, 7.13, 11.68], [-3.29, 11.33, 12.03], [-4.94, 9.87, 12.41], [-4.95, 6.17, 14.23], [-6.61, 8.46, 14.24], [-4.91, 9.81, 16.09], [-3.29, 11.33, 16.48], [-6.61, 7.23, 16.88], [-6.66, 10.34, 18.54], [-4.49, 8.44, 18.73], [-3.29, 4.18, 7.34], [-1.65, 5.6, 7.5], [-0.0, 7.09, 7.95], [-4.94, 5.2, 9.83], [-3.29, 2.84, 9.81], [-0.0, 7.13, 11.68], [-1.65, 5.66, 12.03], [-3.29, 4.21, 12.41], [1.65, 6.14, 14.24], [0.0, 8.47, 14.27], [-3.29, 4.22, 16.11], [-1.61, 5.7, 16.42], [0.03, 7.2, 16.87], [-4.88, 5.46, 18.57], [-3.12, 2.87, 18.73], [3.3, 4.18, 7.34], [-8.24, 16.92, 7.5], [-11.53, 12.76, 7.95], [1.65, 5.2, 9.83], [-9.88, 14.17, 9.81], [-11.53, 12.79, 11.68], [0.0, 0.0, 12.03], [3.29, 4.21, 12.41], [-9.89, 11.79, 14.27], [1.63, 2.79, 14.25], [3.27, 4.16, 16.1], [-13.17, 11.32, 16.42], [-11.53, 12.81, 16.82], [1.71, 5.25, 18.62], [-9.8, 14.03, 18.79], [0.0, 4.18, 7.34], [1.65, 5.6, 7.5], [-1.65, 1.43, 7.95], [-1.65, 5.2, 9.83], [0.01, 2.84, 9.81], [-1.65, 1.46, 11.68], [1.65, 5.66, 12.03], [0.0, 4.21, 12.41], [0.0, 0.45, 14.25], [-1.64, 2.8, 14.25], [0.0, 4.22, 16.13], [1.64, 5.68, 16.44], [-1.64, 1.47, 16.75], [-1.7, 5.38, 18.6], [-0.11, 2.97, 18.62], [-2.2, 11.26, 31.06], [-9.03, 9.71, 30.34], [-6.79, 7.77, 29.84], [-4.4, 13.16, 29.27], [-5.43, 6.62, 28.08], [-3.07, 12.01, 27.47], [-0.85, 10.13, 26.81], [-7.6, 8.47, 26.18], [-2.24, 11.3, 25.09], [-8.9, 9.62, 24.46], [-6.79, 7.77, 23.78], [-4.43, 13.29, 23.0], [-5.45, 6.47, 22.07], [-2.98, 11.98, 21.43], [-0.91, 9.86, 20.86], [-6.66, 7.62, 19.7], [2.2, 7.49, 31.06], [-4.64, 5.94, 30.34], [-2.4, 4.0, 29.84], [-0.0, 9.38, 29.27], [-1.04, 2.85, 28.08], [1.33, 8.23, 27.47], [3.54, 6.35, 26.81], [-3.2, 4.7, 26.18], [2.11, 7.53, 25.12], [-4.61, 5.89, 24.48], [-2.44, 4.01, 23.84], [-0.11, 9.37, 23.24], [-1.08, 2.8, 22.13], [1.37, 8.08, 21.63], [-1.5, 1.36, 19.98], [-3.29, 4.67, 20.64], [-6.59, 15.04, 31.06], [-0.25, 2.16, 30.34], [-11.19, 11.55, 29.84], [4.39, 5.61, 29.27], [-9.82, 10.4, 28.08], [-7.46, 15.78, 27.47], [-5.25, 13.9, 26.81], [-11.99, 12.25, 26.18], [-6.49, 15.15, 25.05], [-0.24, 2.12, 24.52], [-10.94, 11.57, 23.73], [4.49, 5.63, 23.33], [-9.13, 10.79, 21.85], [-7.43, 16.14, 21.45], [-10.18, 8.83, 20.79], [-11.86, 12.57, 20.04], [-4.67, 8.43, 31.06], [-6.56, 12.54, 30.34], [-4.32, 10.6, 29.84], [-6.87, 10.32, 29.27], [-2.96, 9.46, 28.08], [-5.54, 9.17, 27.47], [-3.32, 7.3, 26.81], [-5.13, 11.3, 26.18], [-4.75, 8.5, 25.07], [-6.49, 12.38, 24.28], [-4.3, 10.67, 23.74], [-6.78, 10.23, 22.84], [-2.97, 9.34, 22.08], [-5.21, 9.64, 20.9], [-3.44, 7.21, 20.76], [-5.27, 12.09, 20.05], [-0.27, 4.66, 31.06], [-2.17, 8.77, 30.34], [0.07, 6.83, 29.84], [-2.48, 6.55, 29.27], [1.43, 5.68, 28.08], [-1.15, 5.4, 27.47], [1.07, 3.52, 26.81], [-0.73, 7.53, 26.18], [-0.34, 4.69, 25.11], [-2.2, 8.75, 24.54], [0.03, 6.82, 23.87], [-2.55, 6.63, 23.18], [1.54, 5.65, 22.19], [-1.11, 5.45, 21.58], [0.92, 3.61, 20.87], [-0.12, 7.13, 19.88], [-9.06, 12.21, 31.06], [2.22, 4.99, 30.34], [-8.71, 14.38, 29.84], [1.92, 2.77, 29.27], [-7.35, 13.23, 28.08], [-9.93, 12.95, 27.47], [-7.72, 11.07, 26.81], [-9.52, 15.08, 26.18], [-8.99, 12.25, 25.06], [2.31, 4.96, 24.5], [-8.56, 14.46, 23.89], [1.82, 2.8, 23.28], [-7.26, 13.54, 22.0], [-9.92, 13.19, 21.53], [-7.87, 12.44, 19.79], [3.43, 4.38, 20.76]], "relaxed_positions_A": [[-6.59, 15.51, 7.34], [-9.89, 11.26, 7.5], [-8.24, 12.76, 7.95], [-8.23, 16.52, 9.83], [-6.58, 14.17, 9.81], [-8.24, 12.79, 11.68], [-9.88, 11.33, 12.03], [-6.59, 15.53, 12.41], [-6.6, 11.75, 14.26], [-8.22, 14.11, 14.28], [-6.57, 15.51, 16.18], [-9.9, 11.32, 16.54], [-8.2, 12.73, 16.86], [-8.32, 16.56, 18.59], [-6.63, 14.26, 18.7], [-8.23, 9.85, 7.34], [-6.59, 11.26, 7.5], [-4.94, 12.76, 7.95], [-9.88, 10.86, 9.83], [-8.23, 8.51, 9.81], [-4.94, 12.79, 11.68], [-6.59, 11.33, 12.03], [-8.24, 9.87, 12.41], [-3.32, 11.81, 14.27], [-4.98, 14.12, 14.25], [-8.3, 9.82, 16.12], [-6.62, 11.23, 16.53], [-5.02, 12.7, 16.75], [-9.89, 10.95, 18.8], [-8.73, 8.48, 18.65], [-1.64, 9.85, 7.34], [-4.94, 5.6, 7.5], [-3.3, 7.09, 7.95], [-3.29, 10.86, 9.83], [-1.64, 8.51, 9.81], [-3.3, 7.13, 11.68], [-4.94, 5.66, 12.03], [-1.65, 9.87, 12.41], [-1.64, 6.16, 14.23], [-3.27, 8.5, 14.24], [-1.64, 9.93, 16.14], [-4.93, 5.72, 16.39], [-3.22, 7.17, 16.7], [-3.19, 10.93, 18.74], [-1.63, 8.59, 18.76], [-4.94, 9.85, 7.34], [-3.3, 11.26, 7.5], [-6.59, 7.09, 7.95], [-6.59, 10.86, 9.83], [-4.94, 8.51, 9.81], [-6.59, 7.13, 11.68], [-3.29, 11.33, 12.03], [-4.94, 9.87, 12.41], [-4.95, 6.2, 14.24], [-6.61, 8.47, 14.26], [-4.92, 9.81, 16.13], [-3.3, 11.31, 16.51], [-6.63, 7.24, 16.93], [-6.64, 10.35, 18.63], [-4.53, 8.45, 18.76], [-3.29, 4.18, 7.34], [-1.65, 5.6, 7.5], [-0.0, 7.09, 7.95], [-4.94, 5.2, 9.83], [-3.29, 2.84, 9.81], [-0.0, 7.13, 11.68], [-1.65, 5.66, 12.03], [-3.29, 4.21, 12.41], [1.65, 6.14, 14.25], [-0.0, 8.46, 14.26], [-3.3, 4.24, 16.07], [-1.61, 5.67, 16.4], [0.02, 7.2, 16.84], [-4.87, 5.48, 18.58], [-3.23, 3.01, 18.58], [3.3, 4.18, 7.34], [-8.24, 16.92, 7.5], [-11.53, 12.76, 7.95], [1.65, 5.2, 9.83], [-9.88, 14.17, 9.81], [-11.53, 12.79, 11.68], [0.0, 0.0, 12.03], [3.29, 4.21, 12.41], [-9.89, 11.8, 14.28], [1.64, 2.79, 14.26], [3.29, 4.16, 16.15], [-13.17, 11.32, 16.45], [-11.53, 12.83, 16.88], [1.65, 5.06, 18.59], [-9.69, 14.02, 18.88], [0.0, 4.18, 7.34], [1.65, 5.6, 7.5], [-1.65, 1.43, 7.95], [-1.65, 5.2, 9.83], [0.01, 2.84, 9.81], [-1.65, 1.46, 11.68], [1.65, 5.66, 12.03], [0.0, 4.21, 12.41], [0.0, 0.47, 14.27], [-1.65, 2.79, 14.24], [-0.01, 4.2, 16.11], [1.62, 5.66, 16.45], [-1.67, 1.46, 16.78], [-1.67, 5.36, 18.6], [-0.2, 2.87, 18.7], [-2.18, 11.35, 31.08], [-9.02, 9.8, 30.36], [-6.78, 7.86, 29.87], [-4.38, 13.24, 29.3], [-5.41, 6.71, 28.1], [-3.05, 12.09, 27.5], [-0.84, 10.22, 26.84], [-7.58, 8.56, 26.21], [-2.22, 11.4, 25.1], [-8.83, 9.73, 24.48], [-6.72, 7.85, 23.76], [-4.38, 13.39, 23.05], [-5.36, 6.62, 22.05], [-3.0, 12.03, 21.46], [-0.91, 10.0, 20.88], [-6.71, 7.61, 19.68], [2.21, 7.58, 31.08], [-4.63, 6.03, 30.36], [-2.38, 4.09, 29.87], [0.01, 9.47, 29.3], [-1.02, 2.94, 28.1], [1.34, 8.32, 27.5], [3.55, 6.44, 26.84], [-3.19, 4.79, 26.21], [2.13, 7.6, 25.15], [-4.53, 5.95, 24.48], [-2.37, 4.04, 23.84], [-0.12, 9.48, 23.26], [-1.11, 2.72, 22.09], [1.3, 8.14, 21.69], [-1.9, 1.35, 19.8], [-3.29, 4.66, 20.64], [-6.58, 15.13, 31.08], [-0.23, 2.25, 30.36], [-11.17, 11.64, 29.87], [4.4, 5.69, 29.3], [-9.81, 10.49, 28.1], [-7.45, 15.87, 27.5], [-5.23, 13.99, 26.84], [-11.98, 12.34, 26.21], [-6.45, 15.23, 25.08], [-0.21, 2.16, 24.57], [-10.95, 11.7, 23.8], [4.44, 5.75, 23.22], [-9.34, 10.85, 21.94], [-7.33, 16.18, 21.44], [-10.1, 8.79, 20.76], [-11.75, 12.59, 20.03], [-4.65, 8.52, 31.08], [-6.55, 12.63, 30.36], [-4.31, 10.69, 29.87], [-6.85, 10.41, 29.3], [-2.94, 9.54, 28.1], [-5.52, 9.26, 27.5], [-3.31, 7.39, 26.84], [-5.11, 11.39, 26.21], [-4.71, 8.59, 25.1], [-6.43, 12.48, 24.31], [-4.27, 10.72, 23.77], [-6.86, 10.39, 22.86], [-3.0, 9.45, 22.04], [-5.38, 9.18, 21.21], [-3.24, 7.26, 20.61], [-5.21, 12.08, 20.06], [-0.26, 4.74, 31.08], [-2.15, 8.86, 30.36], [0.09, 6.92, 29.87], [-2.46, 6.64, 29.3], [1.45, 5.77, 28.1], [-1.13, 5.49, 27.5], [1.08, 3.61, 26.84], [-0.72, 7.62, 26.21], [-0.33, 4.74, 25.13], [-2.15, 8.82, 24.56], [0.04, 6.86, 23.9], [-2.5, 6.72, 23.15], [1.49, 5.67, 22.19], [-1.11, 5.43, 21.55], [0.93, 3.53, 20.89], [0.04, 7.04, 19.84], [-9.05, 12.3, 31.08], [2.24, 5.08, 30.36], [-8.7, 14.47, 29.87], [1.93, 2.86, 29.3], [-7.34, 13.32, 28.1], [-9.92, 13.04, 27.5], [-7.7, 11.16, 26.84], [-9.5, 15.17, 26.21], [-8.97, 12.38, 25.1], [2.34, 5.03, 24.53], [-8.51, 14.57, 23.89], [1.82, 2.9, 23.3], [-7.21, 13.59, 22.03], [-9.86, 13.34, 21.55], [-7.84, 12.42, 19.88], [3.45, 4.49, 20.78]], "largest_force_eV_per_A": 0.058}, "notes_on_the_results": {"warnings": ["The joined cell has rearranged, moving an atom of Pt in PtGe by 1.6 Å, and another search could end elsewhere.", "The crystals have begun to react or mix, and the values include that. These atoms have lost at least half of their shortest bonds to their own crystal, and are bonded to the other: 1 Ge of PtGe (from Pt to Al)."]}, "run_times": ["structure search with the learned potential PET-MAD and D3 (201 atoms): 513 s on 16 vCPUs (AMD EPYC).", "r²SCAN+rVV10 relaxation of a slab in our DFT code, 5 runs (96 to 201 atoms): 184 to 2,127 s each on 16 vCPUs (AMD EPYC).", "r²SCAN+rVV10 single point of a slab in our DFT code, 5 runs (96 to 201 atoms): 107 to 763 s each on 16 vCPUs (AMD EPYC)."]}